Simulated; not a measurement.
{"formula": "EuZnCl4", "space_group": "I4_1/a", "property": "band gap", "method": {"name": "HSE06, without phonons or spin–orbit coupling", "program": "our DFT code", "known_error": "In our tests on three rock-salt chalcogenides of divalent europium, HSE06's gap was 1 to 1.5 eV narrower than the measured one, and we have no test on its other compounds."}, "notes": ["The least direct gap is taken within one spin.", "With divalent europium this gap depends on the code: VASP's is usually about 0.3 eV narrower than our DFT code's.", "HSE06 with spin–orbit coupling isn't set up here for magnets.", "Coordinates of k are in the reciprocal axes of the conventional cell.", "The remaining notes are on the crystal's structure and ground state.", "r²SCAN can make the volume of a compound of divalent Eu 5% too small.", "r²SCAN puts europium's filled 4f states too high, so the real gap may be much wider than r²SCAN's.", "r²SCAN+rVV10 can choose the wrong magnetic order, or give one to a crystal that really has none."], "caution": "The crystal's structure or ground state is in some doubt; see the notes after the results.", "values": {"band_gap_eV": 3.34, "gap_type": "indirect, but nearly direct", "valence_top_at": "zone-boundary point k = (0.5, 0, 0.5)", "conduction_bottom_at": "Γ", "least_direct_gap_eV": 3.36, "least_direct_gap_at": "Γ", "band_gap_with_spin_orbit_eV": null}, "structure": {"origin_choice": 2, "cell": {"a": 6.442, "c": 14.126}, "sites": [["Eu", "4a", 0, 0.25, 0.125], ["Zn", "4b", 0, 0.25, 0.625], ["Cl", "16f", 0.1592, 0.0092, 0.2923]], "relaxed_in": "r²SCAN+rVV10", "starting_structure": "a calculated one, made by putting other elements into a structure from the Materials Project or the Crystallography Open Database and relaxing it with the learned potential PET-OMat"}, "ground_state": {"method": "r²SCAN+rVV10", "program": "our DFT code", "energy_above_hull_meV_per_atom": 9, "band_gap_eV": 1.22, "magnetic_order": "ferromagnetic", "kind_of_order_is_decided_in_this_method": false}, "notes_on_the_results": {"notes": ["Both edges belong to the majority spin.", "The remaining notes are on the crystal's structure and ground state.", "The magnetic order is undecided, since the lowest states are too close to rank with confidence."]}, "run_times": {"this_property": ["Our DFT code, HSE06 single point with band energies (12 atoms, 32 k-points, bands at 4 k-points, spin-polarised): 38 s on 16 vCPUs (AMD EPYC)."]}}